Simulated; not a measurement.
{"material": "amorphous As₂₅Ge₂₄Te₅₁", "family": "infrared chalcogenide glasses", "design": {"base": "Te", "second": "As", "second_percent": 25, "third": "Ge", "third_percent": 24, "fourth": null, "fourth_percent": 0}, "nominal_atomic_percent": {"As": 25.0, "Ge": 24.0, "Te": 51.0}, "method": "A learned potential (a NEP) cooled 6 melts of about 100 atoms (starting temperature 1200 K) at 0.7 K/ps, under 0.3 GPa, and another, PET-MAD, annealed them. r²SCAN+rVV10 then relaxed each glass's atoms and volume at 0 K. The melts were cooled under a load, which was chosen to bring six trial glasses near their measured densities. So fast a quench leaves more disorder than a real glass has, and the composition may really crystallise or unmix. VASP then calculated the cells in r²SCAN+rVV10 at one k-point, without spin. A learned potential proposes how the ions follow a strain or a field, and directions in which it slides are pinned. That can leave one cell's modulus a fifth too high. The moduli are Voigt's averages, an upper bound. Neighbours are counted within 0.4 Å of the sum of their covalent radii but not across four-membered rings, and their means are over the atoms. The mean bond length averages each kind of bond's median. The formation energy is from the elements' crystals and molecules, with no correction. The electrons' responses are plain r²SCAN's. The spectrum is of independent electrons on a finer mesh, with the empty bands raised by HSE06's shift. Tauc's line is fitted where α is 100,000 to 400,000 per cm. The index is at 1550 nm, from that spectrum alone. The index leaves out the defects' absorption, below the Tauc gap or under 0.25 eV in r²SCAN. A nearly gapless cell's index can be a fifth from the others'.", "check_against_measurements": {"summary": "Against measurements on chalcogenide films and glasses, this method's mean error, and its root-mean-square error in a change, were: density 3% low and 4% (32 cases, and 1 with no value); Young's modulus 14% low and 20% (32 cases); index 7% high and 11% (18 cases); dielectric constant κ 4% high and 24% (8 cases, and 2 with no value); Tauc gap 22% low and 29% (27 cases). Over amorphous materials of all sorts, they were 1% high and 2% for 50 bond lengths, and 1% high and 13% for 53 coordination numbers. Between like materials the Tauc gap did no better than predicting no change. There were too few cases to judge dielectric constant κ. No formation energy or thermal conductivity was compared.", "properties": {"density": {"bar": "met", "least_change_taken_as_resolved": "10%"}, "Young's modulus": {"bar": "missed, with an error in a change of 20%, against a bar of 13% and 44% for predicting no change", "least_change_taken_as_resolved": "22%"}, "refractive index": {"bar": "missed, with an error in a change of 11%, against a bar of 3.5% and 22% for predicting no change", "least_change_taken_as_resolved": "13%"}, "mean bond length": {"bar": "missed, with an error in a change of 2.7% among films, against a bar of 2% and 22% for predicting no change", "least_change_taken_as_resolved": "4%"}, "mean coordination number": {"bar": "missed, with an error in a change of 13% (15% among films), against a bar of 10% and 69% for predicting no change", "least_change_taken_as_resolved": "17%"}}, "failed": {"Tauc gap, between like materials": "an error in a change of 29%, against a bar of 9% and 24% for predicting no change"}}, "remarks": ["Tauc's line is fitted to the cells' mean r²SCAN spectrum of independent electrons, raised by that much, where α is 100,000 to 400,000 cm⁻¹."], "density_g_per_cm3": {"mean": 5.29, "standard_error": 0.013, "cells": 6}, "youngs_modulus_gpa": {"mean": 23.519, "standard_error": 0.356, "cells": 6}, "refractive_index": {"mean": 4.257, "standard_error": 0.055, "cells": 4}, "static_dielectric_constant": {"mean": 22.867, "standard_error": 0.155, "cells": 4}, "tauc_gap_ev": {"mean": 0.648, "standard_error": 0.034, "cells": 4}, "mean_coordination": {"mean": 2.74, "standard_error": 0.009, "cells": 6}, "mean_bond_length_angstrom": {"mean": 2.611, "standard_error": 0.003, "cells": 6}, "formation_energy_ev_per_atom": {"mean": 0.073, "standard_error": 0.002, "cells": 6}, "neighbours": {"As": {"As": {"number": 1.067, "median_distance_angstrom": 2.503}, "Ge": {"number": 0.82, "median_distance_angstrom": 2.487}, "Te": {"number": 1.127, "median_distance_angstrom": 2.65}}, "Ge": {"As": {"number": 0.854, "median_distance_angstrom": 2.487}, "Ge": {"number": 0.264, "median_distance_angstrom": 2.499}, "Te": {"number": 2.667, "median_distance_angstrom": 2.637}}, "Te": {"As": {"number": 0.552, "median_distance_angstrom": 2.65}, "Ge": {"number": 1.255, "median_distance_angstrom": 2.637}, "Te": {"number": 0.307, "median_distance_angstrom": 2.817}}}, "spectrum": {"note": "Near and below the gap it includes the defect states that so fast a quench leaves.", "photon_energy_ev": [0.1, 0.6, 1.1, 1.6, 2.1, 2.6, 3.1, 3.6], "epsilon_2": [0.0, 0.81, 5.234, 10.651, 13.326, 14.16, 14.337, 13.523]}, "notes_on_the_results": {"remarks": ["HSE06's highest filled and lowest empty levels at Γ, which may be a defect's, lie 0.69, 0.68, 0.87, 0.51 eV apart in the cells. It puts the six levels on each side of the gap 0.32 eV further apart, on average, than r²SCAN does.", "The cells' own indices are 4.150, 4.337, 4.365, 4.175, and those cells' mean density is 5.293 g/cm³.", "These cells' mean spectrum absorbs at the index's wavelength (α is about 20,000 cm⁻¹), so that figure is the real part."]}, "run_times": ["melt and quench on a learned NEP in LAMMPS, and an anneal on PET-MAD-S 1.6, 6 runs (96 to 104 atoms): 927 to 1,363 s each on 4 vCPUs (AMD EPYC, Intel Xeon).", "r²SCAN+rVV10 relaxation in VASP, 6 runs (96 to 104 atoms): 539 to 1,851 s each on 16 vCPUs (AMD EPYC).", "r²SCAN response to a field in VASP, 4 runs (96 to 104 atoms): 1,573 to 3,068 s each on 16 vCPUs (AMD EPYC, Intel Xeon).", "r²SCAN+rVV10 force constants in VASP, 4 runs (96 to 104 atoms): 568 to 845 s each on 16 vCPUs (AMD EPYC, Intel Xeon).", "r²SCAN+rVV10 elastic constants in VASP, 6 runs (96 to 104 atoms): 710 to 1,545 s each on 16 vCPUs (AMD EPYC, Intel Xeon).", "HSE06 levels in VASP, 4 runs (96 to 104 atoms): 160 to 294 s each on 16 vCPUs (AMD EPYC).", "r²SCAN optical spectrum in VASP, 4 runs (96 to 104 atoms): 364 to 485 s each on 16 vCPUs (AMD EPYC, Intel Xeon)."]}